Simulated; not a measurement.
{"formula": "SrCa2Se3", "space_group": "Immm", "property": "dielectric response", "method": {"name": "r²SCAN perturbation theory for the field, and r²SCAN+rVV10 finite displacements for the vibrations, at 0 K", "program": "dft", "known_error": "In our tests against measurements, in r²SCAN, electronic permittivities of main-group and closed-shell compounds were typically 4% too high (65 crystals), and static ones under 20 were 4% off (85, mostly measured at room temperature)."}, "notes": ["The indices and the reflectance, at normal incidence, hold well below the gap and above the vibrations, and the polarisability is by Clausius and Mossotti's relation. A single permittivity is a mean over directions, and the single index and the reflectance follow from the mean electronic permittivity. The principal indices are listed lowest first, and the birefringence is their spread.", "Tensors have x along a and y in the plane of a and b, and a Born tensor is that of the atom at its site's listed position, with a row for each direction of the field. An element's sites are numbered in the structure's order.", "The listed frequencies are harmonic, at Γ and transverse, with each degenerate set given once. Stability away from Γ wasn't calculated.", "The remaining notes are on the crystal's structure and ground state.", "The gap in r²SCAN+rVV10 is typically 20 to 30% too narrow, by our tests."], "caution": "The crystal's structure or ground state is in some doubt; see the notes after the results.", "values": {"static_permittivity": 10.9, "electronic_permittivity": 4.98, "ionic_permittivity": 5.96, "refractive_index": 2.23, "principal_refractive_indices": [2.231, 2.231, 2.232], "birefringence": 0.001, "reflectance_below_the_gap": 0.145, "electronic_polarisability_Å3_per_formula_unit": 22.3, "static_permittivity_tensor": [[10.8, 0, 0], [0, 11.4, 0], [0, 0, 10.6]], "electronic_permittivity_tensor": [[4.98, 0, 0], [0, 4.98, 0], [0, 0, 4.98]], "born_charges_e": [{"site": "Sr", "mean": 2.35, "tensor": [[2.28, 0, 0], [0, 2.33, 0], [0, 0, 2.43]]}, {"site": "Ca", "mean": 2.33, "tensor": [[2.38, 0, 0], [0, 2.33, 0], [0, 0, 2.3]]}, {"site": "Se1", "mean": -2.35, "tensor": [[-2.4, 0, 0], [0, -2.28, 0], [0, 0, -2.37]]}, {"site": "Se2", "mean": -2.33, "tensor": [[-2.32, 0, 0], [0, -2.36, 0], [0, 0, -2.33]]}], "infrared_active_frequencies_cm-1": [98, 99, 130, 137, 159, 161, 176, 185, 189], "permittivity_that_each_adds": [0.23, 0.18, 0.48, 0.03, 0.44, 1.77, 1.68, 0.18, 0.98], "other_optical_frequencies_cm-1": [114, 117, 146, 167, 169, 208], "highest_polar_longitudinal_frequency_cm-1": 254}, "structure": {"cell": {"a": 4.253, "b": 6.04, "c": 12.774}, "sites": [["Sr", "2a", 0, 0, 0], ["Ca", "4i", 0, 0, 0.3337], ["Se", "2d", 0.5, 0, 0.5], ["Se", "4j", 0.5, 0, 0.174]], "relaxed_in": "r²SCAN+rVV10", "starting_structure": "a calculated one from the Alexandria database"}, "ground_state": {"method": "r²SCAN+rVV10", "program": "dft", "energy_above_hull_meV_per_atom": 15, "magnetic_order": "none"}, "notes_on_the_results": {"notes": ["Of the 5.96 that the ions add to the mean permittivity, 1.77 comes from the vibration at 161 cm⁻¹ (kinetic energy 73% Ca and 27% Se), 1.68 from that at 176 cm⁻¹ (65% Ca and 32% Se) and 0.98 from that at 189 cm⁻¹ (80% Ca and 16% Se). The lowest vibration that adds 0.1 or more is at 98 cm⁻¹ (64% Se and 33% Sr), and adds 0.23. The polar vibrations' mean frequency, weighted by what each adds and taken over inverse squares, is 156 cm⁻¹.", "The lowest optical vibration's kinetic energy is 64% Se and 33% Sr, and the highest one's 95% Ca.", "The structure's symmetry forbids piezoelectricity.", "The remaining notes are on the crystal's structure and ground state.", "Another structure of this formula, one from OQMD in space group P-3m1, lies 5 meV per atom below the crystal."]}, "run_times": {"this_property": ["r²SCAN+rVV10 finite-difference Γ-point phonons with their ground state (6 atoms, 72 k-points): 16 s on 16 vCPUs (AMD EPYC).", "r²SCAN DFPT permittivity and Born charges with their ground state (6 atoms, 72 k-points, further k-points of its own for the field's response): 13 s on 4 vCPUs (AMD EPYC).", "Together these used 5.1 vCPU-minutes."]}}